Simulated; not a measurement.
{"material": "amorphous SiO₂/largely crystalline HfO₂ with an oxide layer of 50% Mg and 50% Sc", "family": "dipole layers between amorphous silica and largely crystalline hafnia", "design": {"dopant": "Sc", "codopant": "Mg", "share": 50}, "added_cations_1e14_per_cm2": {"Mg": 3.63, "Sc": 3.63}, "method": "Learned potentials made this structure. NEP89 quenched the two films, and PET-MAD relaxed them, and then, with every mass set to 25 u, melted the middle of the stack at 5000 K, held it at 3200 K for 4.5 ps, cooled it to 1400 K in 9 ps and then to 100 K, and relaxed it. r²SCAN at 500 eV (PAW, Γ point, dipole correction) then relaxed it for up to 12 steps, towards 0.12 eV/Å. Atoms tagged 0 stayed where the potentials put them, and those tagged 2 moved as one body. The undoped stacks' and crystalline oxides' values were calculated beforehand in the DFT code, with the same PAW files. A threshold shift is the vacuum step of a blank, which is the same stack with a layer of HfO₂, less this stack's.", "check_against_measurements": "This method missed its check: for six elements, differences between mean shifts were 0.32 V off, where 0.25 was allowed and predicting no change gives 0.44. That supports a large change's direction, and not its size. The other quantities are unchecked. Measured with Sc alone, in other stacks: −0.05 V for a whole film of its oxide, with fixed charge taken out (Adachi et al., ECS Transactions 11(4), 157, 2007).", "limits": "There is no silicon channel, gate metal or fixed charge, and the layer was put at the interface by hand. The potentials have no explicit long-range electrostatics. PET-MAD's energies favour large dipoles more than r²SCAN's do, so it probably exaggerates differences between layers. The slab's free faces can set its gap. The melt's height is fixed by an assumed volume for each oxide, which the added thickness mostly repeats.", "note": "This is one small glass. Its step scatters from glass to glass by 0.6 to 1.2 V, depending on the layer, so only the mean of many is a prediction. A state's shares are as the DFT code divides it among the atoms, and another division would give other shares.", "zero_of_the_shifts": "The blank only adds HfO₂ to HfO₂, which should shift nothing, yet its vacuum step lies 0.26 ± 0.05 V from that of the stack with no layer, for an unknown cause. So the zero of these shifts is unsure by about that much, and those from the blank were mostly more negative than the measured ones.", "threshold_shift_of_all_cells_V": {"mean": -0.277, "standard_error": 0.072, "cells": 128, "mean_from_the_stack_with_no_layer": -0.012}, "r2SCAN": {"vacuum_step_hafnia_less_silica_eV": -0.526, "slab_gap_eV": 4.197, "highest_filled_state_shares": {"O": 0.95, "Si": 0.0, "Hf": 0.04, "Mg": 0.0, "Sc": 0.0}, "lowest_empty_state_shares": {"O": 0.39, "Si": 0.05, "Hf": 0.09, "Mg": 0.05, "Sc": 0.43}, "threshold_shift_V": -1.1, "largest_force_left_eV_per_angstrom": 0.559, "dopants": {"Mg": {"effective_coordination_number": 3.97, "oxygen_bond_angstrom": 2.016, "share_of_its_oxygens_on_Si": 0.44, "share_of_its_oxygens_on_Hf": 0.62}, "Sc": {"effective_coordination_number": 5.25, "oxygen_bond_angstrom": 2.106, "share_of_its_oxygens_on_Si": 0.39, "share_of_its_oxygens_on_Hf": 0.67}}, "Si_O_Si_bridges": 42, "oxygens_on_one_Si": 12, "O_O_bonds": 0}, "structure_from_the_learned_potentials": {"cell_angstrom": [10.5, 10.5, 28.0], "elements": "O Si O O O O O O O O O O O Si Si Si O O Si Si O O O O Si Si O Si Si O Si O Si O O O O Si O Si Si O O O Si O O O O O Si O O O O O O O Si O Si O Si O O Si Si Si Si O O O O Hf O O O Hf O O O Hf O O Hf O O Hf Hf O O Hf O O O O Hf O O O O Hf Hf O Hf O Hf Hf O Hf O O O Hf O O Hf O O Hf O O O Hf Hf O Hf O O O O Hf Hf O O Hf O O O O O Hf O O O O O Mg O Sc O Sc Sc Mg O Mg O O O Mg O Sc", "tags": "100110001110111100110010000011100110110001111101011010011110000111001100121121222111221122211111122121222221211212221121221121112212211221112221111111111111111111", "positions_angstrom": [[1.265, 10.335, 11.721], [8.002, 7.991, 5.962], [7.133, 3.147, 7.333], [5.615, 5.34, 10.354], [0.572, 4.381, 9.459], [8.863, 3.274, 5.425], [6.727, 7.056, 5.575], [1.797, 2.548, 8.412], [7.912, 2.646, 15.274], [3.744, 4.478, 15.33], [1.551, 6.321, 10.849], [3.029, 1.208, 6.498], [9.452, 8.631, 9.956], [4.265, 7.891, 13.894], [1.167, 2.804, 14.104], [4.696, 4.829, 14.115], [7.755, 9.486, 5.3], [6.931, 1.698, 5.076], [4.54, 4.343, 11.045], [0.144, 0.996, 11.731], [6.109, 5.636, 7.708], [7.339, 0.576, 7.436], [7.401, 2.612, 12.539], [2.779, 5.827, 8.314], [5.842, 5.8, 6.121], [6.678, 1.872, 8.203], [9.803, 2.257, 7.881], [6.895, 0.259, 5.878], [4.127, 8.757, 9.32], [5.089, 6.462, 14.235], [6.823, 2.575, 14.103], [10.271, 7.116, 8.093], [10.006, 3.238, 6.562], [0.148, 1.935, 10.406], [5.154, 2.883, 11.183], [5.298, 10.439, 5.88], [5.156, 7.539, 9.035], [6.543, 2.039, 11.288], [10.113, 4.796, 7.008], [2.876, 5.554, 6.714], [8.895, 7.682, 8.751], [7.126, 2.021, 9.763], [1.31, 4.449, 13.882], [2.631, 8.466, 9.766], [8.966, 9.119, 11.453], [7.371, 8.749, 11.511], [8.03, 8.326, 7.546], [3.076, 4.327, 10.376], [1.516, 6.285, 6.129], [4.059, 4.817, 12.587], [5.971, 9.512, 11.704], [4.183, 9.732, 8.045], [6.076, 4.051, 14.125], [0.881, 2.665, 5.913], [4.234, 6.1, 5.99], [7.767, 6.67, 9.432], [9.858, 8.334, 12.561], [9.193, 0.216, 11.615], [1.936, 5.284, 9.649], [3.01, 3.944, 6.52], [10.464, 6.344, 6.669], [6.355, 4.455, 5.306], [4.367, 0.51, 7.083], [0.345, 2.544, 15.525], [6.213, 0.564, 11.794], [6.188, 6.317, 9.155], [2.219, 2.569, 6.832], [7.271, 3.165, 5.72], [0.366, 2.777, 9.092], [4.808, 9.376, 10.654], [9.401, 7.14, 5.663], [5.075, 1.674, 7.986], [7.449, 7.269, 19.279], [9.228, 10.129, 22.496], [7.411, 8.097, 15.429], [0.561, 2.037, 19.252], [5.728, 8.665, 21.103], [9.264, 5.947, 18.777], [2.228, 0.888, 20.916], [2.229, 3.413, 21.104], [7.478, 0.922, 22.872], [7.483, 8.627, 17.689], [9.247, 2.08, 17.431], [0.394, 10.067, 18.599], [7.477, 7.546, 21.392], [3.976, 6.173, 22.864], [9.241, 7.614, 17.512], [3.963, 3.451, 17.209], [2.228, 10.13, 22.497], [3.979, 8.981, 22.924], [9.226, 0.882, 20.913], [5.705, 0.856, 18.772], [8.153, 10.315, 14.366], [4.019, 4.755, 18.716], [4.283, 8.697, 15.287], [6.032, 4.852, 16.931], [6.298, 9.944, 14.996], [3.978, 0.923, 22.868], [2.228, 8.663, 21.105], [2.355, 2.038, 17.238], [5.729, 6.139, 20.911], [2.198, 5.938, 18.793], [3.978, 2.298, 21.397], [9.228, 3.408, 21.108], [5.728, 4.882, 22.493], [7.475, 3.732, 22.923], [3.976, 7.549, 21.394], [0.401, 3.343, 17.631], [7.477, 8.98, 22.919], [4.012, 8.589, 17.528], [3.95, 2.037, 19.261], [0.479, 3.73, 22.923], [5.602, 2.278, 17.275], [5.729, 10.131, 22.496], [9.23, 8.66, 21.105], [0.475, 6.171, 22.873], [9.121, 0.637, 18.82], [5.81, 9.973, 16.994], [9.231, 6.132, 20.912], [2.265, 0.687, 18.791], [2.222, 6.137, 20.914], [3.978, 3.732, 22.922], [2.401, 9.847, 17.062], [0.67, 8.501, 17.179], [0.477, 7.543, 21.398], [0.649, 7.328, 19.119], [5.812, 5.866, 18.793], [4.05, 10.018, 18.95], [0.478, 8.979, 22.924], [7.477, 6.174, 22.864], [0.23, 10.002, 15.504], [2.228, 4.881, 22.496], [7.477, 2.295, 21.398], [0.471, 4.774, 19.15], [3.934, 7.292, 19.222], [0.478, 2.294, 21.397], [5.728, 3.415, 21.102], [8.599, 10.206, 17.012], [2.39, 7.249, 17.13], [7.522, 4.782, 19.015], [5.73, 0.889, 20.915], [9.228, 4.88, 22.496], [0.476, 0.92, 22.868], [7.421, 2.046, 19.218], [0.331, 7.348, 15.42], [2.939, 7.535, 13.036], [1.938, 4.636, 17.12], [6.407, 6.422, 15.778], [5.389, 8.937, 13.159], [9.265, 1.084, 15.585], [0.177, 2.042, 12.986], [7.516, 3.413, 17.458], [1.614, 8.429, 11.401], [2.157, 5.528, 12.513], [5.846, 1.308, 14.414], [1.5, 5.738, 15.553], [9.337, 4.645, 17.191], [2.487, 1.925, 14.247], [5.744, 7.389, 17.376], [1.921, 0.715, 15.656], [7.366, 9.997, 19.17], [9.462, 8.611, 14.599]]}, "structure_after_r2SCAN": {"cell_angstrom": [10.5, 10.5, 28.0], "elements": "O Si O O O O O O O O O O O Si Si Si O O Si Si O O O O Si Si O Si Si O Si O Si O O O O Si O Si Si O O O Si O O O O O Si O O O O O O O Si O Si O Si O O Si Si Si Si O O O O Hf O O O Hf O O O Hf O O Hf O O Hf Hf O O Hf O O O O Hf O O O O Hf Hf O Hf O Hf Hf O Hf O O O Hf O O Hf O O Hf O O O Hf Hf O Hf O O O O Hf Hf O O Hf O O O O O Hf O O O O O Mg O Sc O Sc Sc Mg O Mg O O O Mg O Sc", "tags": "100110001110111100110010000011100110110001111101011010011110000111001100121121222111221122211111122121222221211212221121221121112212211221112221111111111111111111", "positions_angstrom": [[1.295, 10.46, 11.746], [8.002, 7.991, 5.962], [7.133, 3.147, 7.333], [5.681, 5.275, 10.308], [0.596, 4.431, 9.446], [8.863, 3.274, 5.425], [6.727, 7.056, 5.575], [1.797, 2.548, 8.412], [8.19, 3.042, 15.081], [4.109, 4.332, 15.181], [1.601, 6.412, 10.826], [3.029, 1.208, 6.498], [9.476, 8.707, 9.863], [4.323, 8.098, 13.832], [1.248, 2.999, 13.903], [4.904, 5.011, 14.034], [7.755, 9.486, 5.3], [6.931, 1.698, 5.076], [4.574, 4.354, 11.044], [0.155, 1.093, 11.727], [6.109, 5.636, 7.708], [7.339, 0.576, 7.436], [7.549, 2.83, 12.382], [2.779, 5.827, 8.314], [5.842, 5.8, 6.121], [6.678, 1.872, 8.203], [9.803, 2.257, 7.881], [6.895, 0.259, 5.878], [4.262, 8.84, 9.362], [5.088, 6.665, 14.24], [7.054, 2.951, 13.963], [10.271, 7.116, 8.093], [10.006, 3.238, 6.562], [0.178, 2.035, 10.419], [5.162, 2.881, 11.233], [5.298, 10.439, 5.88], [5.207, 7.544, 9.139], [6.599, 2.109, 11.301], [10.113, 4.796, 7.008], [2.876, 5.554, 6.714], [8.895, 7.682, 8.751], [7.111, 2.006, 9.756], [1.262, 4.638, 13.696], [2.839, 8.59, 9.992], [9.054, 9.199, 11.361], [7.48, 8.811, 11.485], [8.03, 8.326, 7.546], [3.1, 4.365, 10.398], [1.516, 6.285, 6.129], [4.183, 4.983, 12.54], [6.114, 9.634, 11.621], [4.183, 9.732, 8.045], [6.385, 4.466, 13.884], [0.881, 2.665, 5.913], [4.234, 6.1, 5.99], [7.801, 6.659, 9.44], [9.988, 8.441, 12.446], [9.23, 0.294, 11.532], [1.958, 5.327, 9.672], [3.01, 3.944, 6.52], [10.464, 6.344, 6.669], [6.355, 4.455, 5.306], [4.367, 0.51, 7.083], [0.594, 2.813, 15.398], [6.392, 0.655, 11.965], [6.222, 6.305, 9.162], [2.219, 2.569, 6.832], [7.271, 3.165, 5.72], [0.373, 2.83, 9.084], [5.148, 9.716, 10.388], [9.401, 7.14, 5.663], [5.075, 1.674, 7.986], [7.71, 7.607, 19.042], [9.499, 10.46, 22.274], [7.604, 8.458, 15.194], [0.826, 2.326, 19.065], [5.998, 8.997, 20.88], [9.567, 6.308, 18.551], [2.499, 1.22, 20.694], [2.499, 3.745, 20.882], [7.749, 1.254, 22.649], [7.724, 8.988, 17.464], [9.502, 2.48, 17.26], [0.651, 10.383, 18.406], [7.748, 7.878, 21.17], [4.247, 6.504, 22.641], [9.478, 7.988, 17.293], [4.177, 3.674, 17.134], [2.499, 10.462, 22.275], [4.25, 9.312, 22.701], [9.497, 1.214, 20.691], [5.988, 1.194, 18.564], [8.316, 10.69, 14.23], [4.3, 5.132, 18.478], [4.42, 9.027, 15.136], [6.418, 5.264, 16.703], [6.444, 10.319, 14.746], [4.249, 1.254, 22.645], [2.499, 8.995, 20.883], [2.549, 2.352, 17.053], [5.999, 6.471, 20.688], [2.469, 6.279, 18.552], [4.248, 2.629, 21.174], [9.498, 3.74, 20.885], [5.999, 5.214, 22.27], [7.746, 4.064, 22.7], [4.247, 7.881, 21.172], [0.73, 3.633, 17.48], [7.748, 9.312, 22.697], [4.241, 8.919, 17.345], [4.199, 2.391, 19.009], [0.75, 4.061, 22.7], [5.916, 2.663, 17.117], [6.0, 10.463, 22.274], [9.5, 8.991, 20.882], [0.746, 6.502, 22.65], [9.378, 0.992, 18.614], [6.08, 10.364, 16.738], [9.502, 6.464, 20.689], [2.508, 0.976, 18.594], [2.493, 6.469, 20.691], [4.249, 4.064, 22.7], [2.646, 10.215, 16.859], [0.915, 8.847, 16.963], [0.748, 7.875, 21.175], [0.861, 7.63, 18.908], [6.114, 6.22, 18.558], [4.321, 10.367, 18.744], [0.749, 9.311, 22.702], [7.748, 6.505, 22.641], [0.451, 10.304, 15.302], [2.498, 5.213, 22.273], [7.748, 2.627, 21.175], [0.734, 5.074, 18.961], [4.214, 7.623, 19.015], [0.749, 2.626, 21.174], [5.998, 3.746, 20.88], [8.885, 10.561, 16.827], [2.615, 7.678, 17.017], [7.88, 5.117, 18.749], [6.001, 1.22, 20.693], [9.499, 5.212, 22.274], [0.746, 1.252, 22.646], [7.694, 2.381, 19.012], [0.443, 7.637, 15.231], [2.99, 7.726, 12.998], [2.164, 5.002, 16.865], [6.633, 6.789, 15.538], [5.431, 9.016, 12.975], [9.495, 1.42, 15.394], [0.115, 2.133, 12.994], [7.779, 3.759, 17.221], [1.644, 8.539, 11.492], [2.305, 5.746, 12.516], [6.03, 1.744, 14.348], [0.749, 5.712, 15.423], [9.818, 5.117, 16.804], [2.574, 2.132, 13.893], [5.984, 7.762, 17.16], [2.136, 1.008, 15.424], [7.613, 10.337, 18.957], [9.6, 8.931, 14.479]]}, "run_times": ["melt and quench of 2 cells with the learned potential PET-MAD, 64 runs (162 atoms): 2,001 to 4,975 s each on 4 vCPUs (AMD EPYC, Intel Xeon).", "r²SCAN relaxation, 128 runs (162 atoms): 108 to 693 s each on 16 vCPUs (AMD EPYC, Intel Xeon).", "HSE06 single point, 4 runs (162 atoms): 415 to 692 s each on 16 vCPUs (AMD EPYC)."]}